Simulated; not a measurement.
{"formula": "InAlI4", "space_group": "P2_1/m", "property": "relaxed structure and formation energy", "method": {"name": "r²SCAN+rVV10", "program": "our DFT code"}, "notes": ["A learned potential took the relaxation's first steps, and DFT finished it. No distortion of lower symmetry was looked for, except any that an order of spins or orbitals brings, so the crystal may be unstable against one.", "The values with spin–orbit coupling rest on a further run, with no atom moved. All the others leave it out. In our tests on six compounds, our DFT code and VASP differed by 0.01 eV per atom on average in the coupling's effect on the formation energy.", "The hull is built from a list of measured and predicted phases of these elements, in the same method. Most of those were relaxed by a learned potential and then loosely by DFT, which in a few left the potential's cell as it was.", "A label such as Al1 counts that element's sites, in the structure's order.", "The formation energy is relative to fcc In, fcc Al and solid I₂.", "The gap of a halide in r²SCAN+rVV10 is typically 25 to 35% too narrow, by our tests.", "With spin–orbit coupling a gap in r²SCAN+rVV10 is usually too narrow, so it needn't be nearer the real one than the gap without."], "caution": "Some of these results are doubtful; see the notes after them.", "structure": {"cell": {"a": 7.081, "b": 11.661, "c": 12.005, "beta": 96.15}, "sites": [["In", "4f", 0.0924, 0.0186, 0.2985], ["Al", "2e", 0.0675, 0.25, 0.0272], ["Al", "2e", 0.2777, 0.25, 0.5572], ["I", "2e", 0.3993, 0.25, 0.3631], ["I", "2e", 0.8271, 0.25, 0.1719], ["I", "2e", 0.8826, 0.25, 0.8333], ["I", "2e", 0.9169, 0.25, 0.5117], ["I", "4f", 0.2741, 0.0718, 0.0525], ["I", "4f", 0.3873, 0.0693, 0.6633]], "relaxed_in": "r²SCAN+rVV10", "before_relaxation": {"source": "a calculated one from the Materials Project", "space_group": "P2_1/m", "cell": {"a": 7.262, "b": 11.829, "c": 12.315, "beta": 95.96}, "sites": [["In", "4f", 0.0943, 0.0193, 0.2944], ["Al", "2e", 0.069, 0.25, 0.0281], ["Al", "2e", 0.2728, 0.25, 0.5549], ["I", "2e", 0.3955, 0.25, 0.3662], ["I", "2e", 0.8377, 0.25, 0.1724], ["I", "2e", 0.8882, 0.25, 0.839], ["I", "2e", 0.9207, 0.25, 0.5135], ["I", "4f", 0.2699, 0.0737, 0.0538], ["I", "4f", 0.3799, 0.0717, 0.6578]]}}, "values": {"formation_energy_eV_per_atom": -0.696, "energy_above_hull_meV_per_atom": 0, "cohesive_energy_eV_per_atom": 2.73, "band_gap_eV": 3.01, "gap_is_direct": true, "least_direct_gap_eV": 3.01, "density_g_per_cm3": 4.38, "volume_Å3_per_atom": 41.06, "magnetic_order": "none", "formation_energy_with_spin_orbit_eV_per_atom": -0.678, "band_gap_with_spin_orbit_eV": 2.9, "least_direct_gap_with_spin_orbit_eV": 2.9, "dimensions_of_bonding": 3, "is_polar": false, "nearest_neighbours_Å": {"Al–I": 2.54, "In–I": 3.4}, "neighbours": {"In": "8 I at 3.40 to 4.01 Å [1 more I at 4.68 Å]", "Al1 and Al2": "4 I at 2.54 to 2.57 Å [AlI₄ tetrahedron, angles 103 to 112°]", "I1, I2, I3 and I6": "1 Al at 2.54 to 2.57 Å and 2 In at 3.50 to 3.80 Å", "I4": "1 Al at 2.55 Å and 4 In (2 at 3.88 and 2 at 4.01 Å)", "I5": "1 Al at 2.54 Å and 1 In at 3.40 Å (Al–I–In 89°)"}, "lowest_mixture_of_other_formulas": [{"formula": "AlI3", "space_group": "P2_1/c", "share_of_atoms": 0.667, "formation_energy_eV_per_atom": -0.735, "structure_is_from": "the Materials Project"}, {"formula": "InI", "space_group": "Cmcm", "share_of_atoms": 0.333, "formation_energy_eV_per_atom": -0.522, "structure_is_from": "the Materials Project"}], "energy_above_that_mixture_meV_per_atom": -32}, "notes_on_the_results": {"notes": ["Through its 8 I, In shares a face with 1 In, edges with 2 In and 3 Al, and corners with 4 In and 2 Al. Through its 4 I, Al1 shares edges with 2 In, and corners with 2 In. Through its 4 I, Al2 shares edges with 4 In, and corners with 2 In.", "Another structure of this formula, one built by analogy with a form of TlAlI₄, in space group P2_1/c, lies 1 meV per atom below the crystal, which counts as a tie, and has nearly the same volume.", "No moments survive from a start with parallel spins.", "The band gap is direct, at the zone-boundary point k = (0.5, 0, 0). Here k is in the reciprocal axes of the conventional cell.", "Its band edges weren't searched for again with spin–orbit coupling, so its gap with that may be too wide."], "on_the_method": {"known_error": "On compounds with a large volume per atom in our tests, it missed measured formation enthalpies by 0.06 eV per atom and volumes by 1.7% on average. Its competing phases and elements may have used any of our builds. Put on one zero, their energies agreed within 0.13 meV per atom in nine of ten, but about one magnetic run in fifty ended in another state."}}, "run_times": {"relaxation_and_ground_state": ["Our DFT code, r²SCAN+rVV10 single point (24 atoms, 12 k-points, spin-polarised): 16 s on 16 vCPUs (AMD EPYC).", "Our DFT code, r²SCAN+rVV10 single point (24 atoms, 12 k-points): 27 s on 4 vCPUs (AMD EPYC).", "Our DFT code, r²SCAN+rVV10 relaxation, 2 runs (24 atoms): 26 s (12 k-points, 7 steps) and 28 s (54 k-points, 2 steps) on 16 vCPUs (AMD EPYC).", "Our DFT code, r²SCAN+rVV10 single point with band energies, 3 runs (24 atoms, 12 k-points): from 16 s (bands at 10 k-points) to 50 s (bands at 54 k-points) on 16 vCPUs (AMD EPYC), summing to 98 s.", "Our DFT code, r²SCAN+rVV10+SOC single point with band energies (24 atoms, 12 k-points, bands at 12 k-points): 40 s on 16 vCPUs (AMD EPYC).", "Together these used 57 vCPU-minutes."]}}